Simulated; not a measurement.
{"series": "Loss of NiPr2 from In(NiPr2)Z2 as a radical, in the gas", "what_changes": "the ligand Z, which stays", "about": "These values are gathered from the members' own records, and the series may have further members that aren't given here. A pair of members is compared in the methods that have both. The methods disagree on it if two put it in opposite orders, each by more than any stated margin, and it's otherwise too close to tell if one is within that margin. Signs are counted likewise. A percentage is null where the mean size is within the margin. Agreement between methods doesn't show that they're right.", "quantities": [{"quantity": "the reaction's enthalpy at 298 K, in kJ/mol", "methods_and_checks": ["Single points, in Gaussian bases, on PBE0-D3(BJ) structures, with shared vibrational and spin–orbit terms. CCSD(T) is in a triple-zeta basis, with MP2's correction to quadruple zeta. A member may never have been made. The check that follows covers only the members that are marked as within it. On 36 measured main-group bond enthalpies (nearly all to H, halogens or alkyls, and none of them to Ga or In), ωB97M-V is off by a mean of 10 kJ/mol (3.1%), and passes the marks that were set beforehand."], "members": [{"member": "InH2(NiPr2) (Z = H)", "ωB97M-V": 263.0, "PBE0-D3(BJ)": 248.1, "r²SCAN-D4": 236.9, "ωB97M(2)": 271.7, "CCSD(T)": 271.1}, {"member": "InMe2(NiPr2) (Z = Me)", "ωB97M-V": 262.4, "PBE0-D3(BJ)": 244.9, "r²SCAN-D4": 232.0, "ωB97M(2)": 269.3, "CCSD(T)": 269.2}, {"member": "InCl2(NiPr2) (Z = Cl)", "ωB97M-V": 237.7, "PBE0-D3(BJ)": 220.1, "r²SCAN-D4": 207.0, "ωB97M(2)": 245.3, "CCSD(T)": 243.4}, {"member": "In(NiPr2)3 (Z = NiPr2, diisopropylamido)", "ωB97M-V": 231.5, "PBE0-D3(BJ)": 203.6, "r²SCAN-D4": 178.3, "ωB97M(2)": 229.5}], "agreement": {"margin": 4.0, "all methods": {"on_each_member's_sign": {"agree": 4, "disagree": 0}, "on_each_pair's_order": {"agree": 5, "disagree": 0, "too_close_to_tell": 1}}, "PBE0-D3(BJ) against ωB97M-V": {"on_each_member's_sign": {"agree": 4, "disagree": 0}, "on_each_pair's_order": {"agree": 5, "disagree": 0, "too_close_to_tell": 1}, "mean_difference": -19.5, "mean_absolute_difference_as_percent_of_the_mean_size": 7.8, "mean_absolute_difference_in_changes_between_members_as_percent_of_their_mean_size": 32.8}, "r²SCAN-D4 against ωB97M-V": {"on_each_member's_sign": {"agree": 4, "disagree": 0}, "on_each_pair's_order": {"agree": 5, "disagree": 0, "too_close_to_tell": 1}, "mean_difference": -35.1, "mean_absolute_difference_as_percent_of_the_mean_size": 14.1, "mean_absolute_difference_in_changes_between_members_as_percent_of_their_mean_size": 68.5}, "ωB97M(2) against ωB97M-V": {"on_each_member's_sign": {"agree": 4, "disagree": 0}, "on_each_pair's_order": {"agree": 5, "disagree": 0, "too_close_to_tell": 1}, "mean_difference": 5.3, "mean_absolute_difference_as_percent_of_the_mean_size": 2.5, "mean_absolute_difference_in_changes_between_members_as_percent_of_their_mean_size": 27.5}, "CCSD(T) against ωB97M-V": {"on_each_member's_sign": {"agree": 3, "disagree": 0}, "on_each_pair's_order": {"agree": 2, "disagree": 0, "too_close_to_tell": 1}, "mean_difference": 6.87, "mean_absolute_difference_as_percent_of_the_mean_size": 2.7, "mean_absolute_difference_in_changes_between_members_as_percent_of_their_mean_size": 9.5}}}, {"quantity": "the length of the bond that breaks, in Å", "methods_and_checks": ["Relaxed in PBE0-D3(BJ), in the DFT code. On 33 measured gas-phase bond lengths, PBE0-D3(BJ) is off by a mean of 0.009 Å (0.5%), and passes the marks that were set beforehand."], "members": [{"member": "InH2(NiPr2) (Z = H)", "PBE0-D3(BJ)": 2.024}, {"member": "InMe2(NiPr2) (Z = Me)", "PBE0-D3(BJ)": 2.04}, {"member": "InCl2(NiPr2) (Z = Cl)", "PBE0-D3(BJ)": 2.004}, {"member": "In(NiPr2)3 (Z = NiPr2, diisopropylamido)", "PBE0-D3(BJ)": 2.063}]}]}